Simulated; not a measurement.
{"formula": "RbK2Rh3F12", "space_group": "R-3m", "property": "band gap", "method": {"name": "HSE06, without phonons or spin–orbit coupling, but for the values that name the coupling", "program": "dft", "known_error": "In our tests on 13 compounds of Ru, Rh or Os without moments, to which it gave under 2.3 eV, HSE06's gap was always wider than the measured one, by 0.35 eV on average."}, "notes": ["If this gap lies between the filled and the empty d levels of Rh, excitations within that shell can absorb light far below it.", "The change that spin–orbit coupling makes to the gap is from HSE06 made self-consistent with it.", "Coordinates of k are in the reciprocal axes of the conventional cell."], "structure": {"cell": {"a": 7.332, "c": 18.406}, "sites": [["Rb", "3a", 0, 0, 0], ["K", "6c", 0, 0, 0.3737], ["Rh", "9d", 0.5, 0, 0.5], ["F", "18h", 0.1357, 0.8643, 0.1435], ["F", "18h", 0.1359, 0.8641, 0.7292]], "relaxed_in": "r²SCAN", "starting_structure": "a calculated one from the Alexandria database"}, "values": {"band_gap_eV": 3.33, "gap_type": "indirect, but nearly direct", "valence_top_at": "zone-boundary point k = (0, 0, 1.5)", "conduction_bottom_at": "Γ", "least_direct_gap_eV": 3.34, "least_direct_gap_at": "zone-boundary point k = (0, 0, 1.5)", "band_gap_with_spin_orbit_eV": 3.17, "least_direct_gap_with_spin_orbit_eV": 3.18}, "ground_state": {"method": "r²SCAN", "program": "dft", "energy_above_hull_meV_per_atom": 26, "band_gap_eV": 1.5, "magnetic_order": "none"}, "run_times": {"this_property": ["HSE06 single point (18 atoms, 4×4×4 k-mesh): 27 s on 16 vCPUs (Intel Xeon).", "r²SCAN+SOC single point with band energies (18 atoms, 3×3×3 k-mesh, with a search for the band edges over many further k-points): 14 s on 16 vCPUs (Intel Xeon).", "HSE06 single point with band energies (18 atoms, 3×3×3 k-mesh, bands at 3 k-points): 33 s on 16 vCPUs (Intel Xeon).", "HSE06+SOC single point with band energies (18 atoms, 3×3×3 k-mesh, bands at 1 k-point): 2.5 min on 32 vCPUs (Intel Xeon).", "Together these used 1.7 vCPU-hours."]}}